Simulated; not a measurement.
{"formula": "C13H17BrO5S", "space_group": "P2_1", "property": "electric field gradients and quadrupole couplings", "method": {"name": "r²SCAN+rVV10", "program": "dft", "known_error": "In our tests on 74 crystals, 83 quadrupole couplings of various elements lay typically 10% from the measured ones, and within 25% four times in five, though small ones can be far off."}, "notes": ["The gradients are for atoms at rest. Vzz is the tensor's principal value of largest size. A coupling is the size of eQVzz/h, for the isotope's tabulated quadrupole moment Q (Stone, IAEA, INDC(NDS)-0833, 2021). A site's number counts its element's sites in the structure's order.", "Our tests had no ²H. Where water or a CH₃, NH₃ or NH₄ group turns, a measured coupling is an average, and can be far smaller.", "The remaining notes are on the crystal's structure and ground state.", "In a crystal of molecules, the gap in r²SCAN+rVV10 was typically 35 to 45% narrower than by G₀W₀ in our tests."], "caution": "Some of these results are doubtful; see the notes after them.", "values": {"sites": {"C1": {"Vzz_1e21_V_per_m2": 3.18, "asymmetry": 0.25}, "C2": {"Vzz_1e21_V_per_m2": 3.01, "asymmetry": 0.11}, "C3": {"Vzz_1e21_V_per_m2": 1.07, "asymmetry": 0.53}, "C4": {"Vzz_1e21_V_per_m2": -2.22, "asymmetry": 0.3}, "C5": {"Vzz_1e21_V_per_m2": 3.51, "asymmetry": 0.03}, "C6": {"Vzz_1e21_V_per_m2": 3.24, "asymmetry": 0.27}, "C7": {"Vzz_1e21_V_per_m2": 4.95, "asymmetry": 0.11}, "C8": {"Vzz_1e21_V_per_m2": 1.1, "asymmetry": 0.23}, "C9": {"Vzz_1e21_V_per_m2": 3.1, "asymmetry": 0.06}, "C10": {"Vzz_1e21_V_per_m2": 4.73, "asymmetry": 0.28}, "C11": {"Vzz_1e21_V_per_m2": -1.12, "asymmetry": 0.98}, "C12": {"Vzz_1e21_V_per_m2": 5.31, "asymmetry": 0.06}, "C13": {"Vzz_1e21_V_per_m2": 3.37, "asymmetry": 0.91}, "H1": {"Vzz_1e21_V_per_m2": 2.89, "asymmetry": 0.06, "isotope": "2H", "quadrupole_coupling_size_MHz": 0.2, "highest_NQR_line_MHz": 0.153}, "H2": {"Vzz_1e21_V_per_m2": 2.85, "asymmetry": 0.06, "isotope": "2H", "quadrupole_coupling_size_MHz": 0.197, "highest_NQR_line_MHz": 0.151}, "H3": {"Vzz_1e21_V_per_m2": 2.77, "asymmetry": 0.04, "isotope": "2H", "quadrupole_coupling_size_MHz": 0.192, "highest_NQR_line_MHz": 0.146}, "H4": {"Vzz_1e21_V_per_m2": 2.77, "asymmetry": 0.04, "isotope": "2H", "quadrupole_coupling_size_MHz": 0.191, "highest_NQR_line_MHz": 0.145}, "H5": {"Vzz_1e21_V_per_m2": 2.8, "asymmetry": 0.03, "isotope": "2H", "quadrupole_coupling_size_MHz": 0.194, "highest_NQR_line_MHz": 0.147}, "H6": {"Vzz_1e21_V_per_m2": 2.72, "asymmetry": 0.05, "isotope": "2H", "quadrupole_coupling_size_MHz": 0.188, "highest_NQR_line_MHz": 0.143}, "H7": {"Vzz_1e21_V_per_m2": 2.87, "asymmetry": 0.05, "isotope": "2H", "quadrupole_coupling_size_MHz": 0.198, "highest_NQR_line_MHz": 0.151}, "H8": {"Vzz_1e21_V_per_m2": 2.62, "asymmetry": 0.05, "isotope": "2H", "quadrupole_coupling_size_MHz": 0.181, "highest_NQR_line_MHz": 0.138}, "H9": {"Vzz_1e21_V_per_m2": 2.78, "asymmetry": 0.04, "isotope": "2H", "quadrupole_coupling_size_MHz": 0.192, "highest_NQR_line_MHz": 0.146}, "H10": {"Vzz_1e21_V_per_m2": 2.77, "asymmetry": 0.09, "isotope": "2H", "quadrupole_coupling_size_MHz": 0.192, "highest_NQR_line_MHz": 0.148}, "H11": {"Vzz_1e21_V_per_m2": 2.79, "asymmetry": 0.05, "isotope": "2H", "quadrupole_coupling_size_MHz": 0.193, "highest_NQR_line_MHz": 0.147}, "H12": {"Vzz_1e21_V_per_m2": 2.58, "asymmetry": 0.06, "isotope": "2H", "quadrupole_coupling_size_MHz": 0.178, "highest_NQR_line_MHz": 0.136}, "H13": {"Vzz_1e21_V_per_m2": 2.79, "asymmetry": 0.04, "isotope": "2H", "quadrupole_coupling_size_MHz": 0.193, "highest_NQR_line_MHz": 0.146}, "H14": {"Vzz_1e21_V_per_m2": 2.86, "asymmetry": 0.04, "isotope": "2H", "quadrupole_coupling_size_MHz": 0.198, "highest_NQR_line_MHz": 0.15}, "H15": {"Vzz_1e21_V_per_m2": 2.77, "asymmetry": 0.1, "isotope": "2H", "quadrupole_coupling_size_MHz": 0.191, "highest_NQR_line_MHz": 0.148}, "H16": {"Vzz_1e21_V_per_m2": 2.68, "asymmetry": 0.07, "isotope": "2H", "quadrupole_coupling_size_MHz": 0.185, "highest_NQR_line_MHz": 0.142}, "H17": {"Vzz_1e21_V_per_m2": 2.75, "asymmetry": 0.08, "isotope": "2H", "quadrupole_coupling_size_MHz": 0.19, "highest_NQR_line_MHz": 0.146}, "O1": {"Vzz_1e21_V_per_m2": 11.5, "asymmetry": 0.09, "isotope": "17O", "quadrupole_coupling_size_MHz": 7.12, "highest_NQR_line_MHz": 2.13}, "O2": {"Vzz_1e21_V_per_m2": 17.1, "asymmetry": 0.81, "isotope": "17O", "quadrupole_coupling_size_MHz": 10.6, "highest_NQR_line_MHz": 2.88}, "O3": {"Vzz_1e21_V_per_m2": 11.2, "asymmetry": 0.13, "isotope": "17O", "quadrupole_coupling_size_MHz": 6.96, "highest_NQR_line_MHz": 2.08}, "O4": {"Vzz_1e21_V_per_m2": 15.2, "asymmetry": 0.31, "isotope": "17O", "quadrupole_coupling_size_MHz": 9.43, "highest_NQR_line_MHz": 2.78}, "O5": {"Vzz_1e21_V_per_m2": -14.7, "asymmetry": 0.03, "isotope": "17O", "quadrupole_coupling_size_MHz": 9.09, "highest_NQR_line_MHz": 2.73}, "S": {"Vzz_1e21_V_per_m2": 7.8, "asymmetry": 0.15, "isotope": "33S", "quadrupole_coupling_size_MHz": 13.1, "highest_NQR_line_MHz": 6.57}, "Br": {"Vzz_1e21_V_per_m2": 64.3, "asymmetry": 0.03, "Vzz_axis": "towards a neighbouring C", "isotope": "79Br", "quadrupole_coupling_size_MHz": 480, "highest_NQR_line_MHz": 240}}}, "structure": {"cell": {"a": 10.219, "b": 6.939, "c": 10.483, "beta": 103.7}, "sites": [["C", "2a", 0.0463, 0, 0.0738], ["C", "2a", 0.0926, 0.9884, 0.209], ["C", "2a", 0.1263, 0.2799, 0.5345], ["C", "2a", 0.1279, 0.93, 0.9952], ["C", "2a", 0.2174, 0.9064, 0.2636], ["C", "2a", 0.2518, 0.8435, 0.0478], ["C", "2a", 0.2593, 0.3766, 0.596], ["C", "2a", 0.2693, 0.5736, 0.5369], ["C", "2a", 0.2958, 0.8321, 0.1834], ["C", "2a", 0.2801, 0.2053, 0.8194], ["C", "2a", 0.2944, 0.3899, 0.7454], ["C", "2a", 0.3704, 0.3416, 0.1717], ["C", "2a", 0.3623, 0.223, 0.9607], ["H", "2a", 0.0304, 0.0434, 0.2712], ["H", "2a", 0.0514, 0.5605, 0.971], ["H", "2a", 0.0453, 0.357, 0.565], ["H", "2a", 0.1076, 0.2874, 0.428], ["H", "2a", 0.1235, 0.13, 0.5647], ["H", "2a", 0.1901, 0.6651, 0.5588], ["H", "2a", 0.2542, 0.9004, 0.3693], ["H", "2a", 0.2286, 0.499, 0.7731], ["H", "2a", 0.2541, 0.5639, 0.4307], ["H", "2a", 0.2984, 0.4048, 0.2207], ["H", "2a", 0.3131, 0.7873, -0.015], ["H", "2a", 0.3179, 0.0807, 0.7755], ["H", "2a", 0.366, 0.6422, 0.5789], ["H", "2a", 0.3919, 0.7656, 0.2266], ["H", "2a", 0.4046, 0.202, 0.2141], ["H", "2a", 0.3972, 0.4443, 0.7796], ["H", "2a", 0.4558, 0.4368, 0.1748], ["O", "2a", 0.0632, 0.4944, 0.2155], ["O", "2a", 0.1376, 0.1808, 0.8111], ["O", "2a", 0.1472, 0.8349, 0.7595], ["O", "2a", 0.2972, 0.3167, 0.0366], ["O", "2a", 0.4765, 0.1626, -0.0055], ["S", "2a", 0.0795, 0.9698, 0.826], ["Br", "2a", 0.4035, 0.2103, 0.5462]], "relaxed_in": "r²SCAN+rVV10", "starting_structure": "a measured one from the Crystallography Open Database"}, "ground_state": {"method": "r²SCAN+rVV10", "program": "dft", "energy_above_hull_meV_per_atom": 203, "magnetic_order": "none"}, "notes_on_the_results": {"notes": ["Among the atoms of Br, Vzz lies along 2 different directions.", "By Löwdin's projections, Br's p orbital along the axis of Vzz holds 1.30 electrons, and the two across it 1.96 each on average. These counts move charge from anions to cations, so they compare only between sites with like neighbours, and to about 0.03 electron. In our tests such counts followed large changes of a gradient, but not always those of about 10%.", "Where the asymmetry is near 1, Vzz's sign and axis say little."]}, "run_times": {"this_property": ["r²SCAN+rVV10 single point with electric field gradients (74 atoms, 54 k-points): 65 s on 16 vCPUs (Intel Xeon).", "r²SCAN+rVV10 single point (74 atoms, 54 k-points): 70 s on 16 vCPUs (Intel Xeon).", "Together these used 36 vCPU-minutes."]}}